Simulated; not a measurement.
{"formula": "LaRe2Si2", "space_group": "Imma", "property": "Bader charges", "method": {"name": "r²SCAN, with Bader's analysis of the density", "program": "our DFT code", "known_error": "In our tests on over 100 crystals, our DFT code's and VASP's mean charges of an element differed by 0.01 e in the median, and by about 0.3 e at most, in perchlorates, where our DFT code's match a calculation with all the electrons."}, "notes": ["Sites are numbered by element in the order of the structure's list, and are given only where an element's atoms differ by 0.05 e or more.", "A Bader charge is not an oxidation state: in a salt it's usually smaller, and in an alloy it also counts how the atoms share the space.", "Our own script averages the atoms' charges, and gives any maximum of the density on a bond between two like atoms of a non-metal or metalloid to those atoms.", "Electrons between the atoms, as in an electride, count as an atom's unless the density has a maximum there.", "The values leave out spin–orbit coupling."], "structure": {"cell": {"a": 4.154, "b": 4.247, "c": 21.01}, "sites": [["La", "4e", 0, 0.25, 0.1623], ["Re", "4e", 0, 0.25, 0.4621], ["Re", "4e", 0, 0.25, 0.9649], ["Si", "4e", 0, 0.25, 0.6026], ["Si", "4e", 0, 0.25, 0.7215]], "relaxed_in": "r²SCAN", "starting_structure": "a measured one from the Crystallography Open Database"}, "values": {"mean_charges_e": {"La": 1.49, "Re": -0.2, "Si": -0.55}, "charges_of_unlike_sites_e": {"Si1": -0.3, "Si2": -0.79}, "mean_basin_volumes_Å3": {"La": 21.1, "Re": 16.9, "Si": 18.9}}, "ground_state": {"method": "r²SCAN", "program": "our DFT code", "energy_above_hull_meV_per_atom": 0, "magnetic_order": "none"}, "run_times": {"this_property": ["Our DFT code, r²SCAN single point with Bader charges (10 atoms, 480 k-points): 52 s on 4 vCPUs (AMD EPYC)."]}}